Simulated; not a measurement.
{"property": "adsorption energy", "adsorbate": "N2H4", "adsorbate_name": "hydrazine", "adsorbate_formula": "H4N2", "surface": "a free sheet of graphene", "series": ["Adsorption of N2H4 on layered materials, changing the material"], "definition": "The energy of the slab with one adsorbate, less those of the relaxed clean slab and the free adsorbate, so that a negative one means binding. It has no zero-point, thermal or spin–orbit term.", "method": "Plane-wave PAW DFT, with a dipole correction and Gaussian smearing of 0.2 eV, extrapolated to none. r²SCAN+rVV10 relaxed the slabs at a cutoff of 570 eV with a shifted 3×3 mesh. rev-vdW-DF2 and RPBE-D3 are self-consistent single points on those structures, at 510 eV. D3 is the dftd3 library's, with zero damping for RPBE. The free adsorbate is in a box, at Γ with 0.01 eV of smearing. The DFT code's cutoffs are the middle of a smooth edge, and its single points have its search for lower electronic states. The slab's runs have no spin.", "slab": "The sheet has the bulk crystal's lattice, and one atom is held so that it can't drift. Its cell has 50 C, and one adsorbate on one side, which is 0.77 per nm².", "search": "The learned potential PET-MAD with D3 and another learned potential proposed poses from 208 starts and 48 further moves. DFT took a few steps in 6 trials, and went on to relax 4. The search was for the whole molecule, and didn't look for its reactions, whose products may lie much lower. Starts were put in contact, so a barrier may lie between the gas and a structure here.", "known_errors": "Against 9 measured energies of hydrocarbons, N₂ and CO on graphite or graphene, r²SCAN+rVV10 passed our check. It missed them by 0.01 eV on average (3% of their mean), and changes between like cases by 0.02 eV (7%). The other methods' errors in the energies were 6% in rev-vdW-DF2 and 6% in RPBE-D3. In 76 adsorptions of molecules on silicon and, less often, its oxide and nitride, mostly weak ones, the mean differences from our values corrected to CCSD(T) were 8% (0.05 eV) for r²SCAN+rVV10, 10% for rev-vdW-DF2, 12% for ωB97M-V, 15% for RPBE-D3 and 17% for HSE06-D3. In 70 random cases, two searches that were at least as thorough as this one differed by over 0.05 eV in five (by up to 1.2 eV, or about 50%), and in a sixth only one of them found a minimum with the molecule whole. So a lower structure is missed in a few per cent or more. In 25 cases, 1.3 to 2 times the area moved the energy by 0.02 eV on average (1%), and 0.19 at most. In 27 cases on nine crystalline faces, a slab half as thick again moved it by 0.01 eV on average (1%) and 0.08 at most, but on rutile TiO₂(110) the thickness moved it by up to 0.3 eV (12%).", "adsorption_energy_eV": {"r²SCAN+rVV10": -0.23, "rev-vdW-DF2": -0.21, "RPBE-D3": -0.23}, "agreement": "The 3 functionals agree on the sign. They span 0.02 eV, or 9% of r²SCAN+rVV10's value.", "in_r²SCAN+rVV10": {"geometry": {"about": "A bond here is a distance within 0.4 Å of the sum of two covalent radii, or 0.3 Å with H.", "binding": "No atom of it is within bonding distance of the surface, and it has no ordinary hydrogen bond.", "pair_that_comes_nearest_to_a_bond_ang": {"adsorbate H to surface C": 2.73}, "height_of_its_lowest_N_over_the_outermost_C_ang": 3.19, "its_most_changed_bonds_free_and_adsorbed_ang": {"N–H": [[1.015, 1.017], [1.011, 1.012], [1.011, 1.012], [1.015, 1.016]], "N–N": [[1.434, 1.434]]}, "largest_move_in_the_slab_but_for_H_ang": {"C": 0.03}, "shortest_distance_to_its_periodic_images_ang": 10.09}, "parts_of_the_energy_eV": {"straining_the_slab": 0.0, "straining_the_adsorbate": -0.01, "joining_the_two_in_those_shapes": -0.22}, "rVV10's_term_within_the_whole_eV": -0.12, "bader_charges_e": {"net_on_the_adsorbate's_atoms": 0.0}, "dipole_of_the_free_adsorbate_debye": 1.91, "work_function_clean_and_covered_eV": [4.27, 4.5], "vibrations": {"about": "Harmonic and unscaled. The slab is fixed. Modes against the surface are rough, and those under 100 cm⁻¹ aren't listed.", "free_per_cm": [3555, 3549, 3451, 3439, 1686, 1671, 1332, 1302, 1119, 990, 799, 427], "adsorbed_per_cm": [3547, 3539, 3442, 3428, 1678, 1664, 1330, 1301, 1117, 995, 802, 423, 119], "change_of_zero_point_energy_on_adsorption_eV": 0.02}, "other_relaxed_structures": [{"binding": "No atom of it is within bonding distance of the surface, and it has no ordinary hydrogen bond.", "energy_from_the_same_zero_eV": -0.17}], "structure": {"about": "In Å, from the slab's nearest atom, with z along the outward normal.", "cell_ang": [[12.274, 0.0, 0.0], [-6.137, 10.629, 0.0], [0.0, 0.0, 17.0]], "adsorbate": ["N 0.64 1.56 3.20", "N 2.06 1.41 3.32", "H 0.24 0.85 2.59", "H 0.25 1.42 4.12", "H 2.48 1.97 2.59", "H 2.35 0.45 3.17"], "nearest_atoms_of_the_slab": ["C 0.00 0.00 0.00", "C 2.45 2.83 0.00", "C 1.23 0.71 -0.01", "C 3.68 2.12 0.00", "C 1.23 2.13 -0.01", "C -1.23 0.71 0.00", "C 3.68 0.71 0.00", "C 2.46 0.00 0.00", "C -1.23 2.13 0.00", "C 0.00 2.83 -0.01", "C 0.00 -1.42 0.01", "C 2.45 4.25 0.00", "C 4.91 2.83 0.00", "C 2.46 -1.42 0.01", "C -2.46 0.00 0.01"]}}, "orbital_levels_from_the_vacuum_eV": {"about": "An empty level within 1.2 eV of the vacuum is left out.", "r²SCAN+rVV10": {"free_adsorbate": {"highest_filled": -6.03}}}, "runs_below": "They are those on the slab with its adsorbate, and any that ran out of memory. The references' had like inputs, and are left out with their warnings. The first steps were stopped after six on purpose, which the DFT code can call a failure.", "run_times": ["relaxations with a learned potential, and not DFT (56 atoms): 21 s on one shared H100.", "search for poses with the learned potential PET-MAD-S 1.6.0 and D3 (56 atoms): 861 s on 16 vCPUs (AMD EPYC).", "r²SCAN+rVV10 first steps from several poses in the DFT code, 2 runs (56 atoms): 137 to 382 s each on 8 vCPUs (AMD EPYC, Intel Xeon).", "r²SCAN+rVV10 relaxation, 4 runs (56 atoms): 31 to 276 s each on 8 vCPUs (AMD EPYC, Intel Xeon).", "r²SCAN+rVV10 forces at displaced structures, for vibrations, in the DFT code (56 atoms): 1,632 s on 8 vCPUs (Intel Xeon).", "r²SCAN+rVV10 single point, 4 runs (56 atoms): 38 to 103 s each on 8 vCPUs (AMD EPYC, Intel Xeon).", "rev-vdW-DF2 and RPBE single points (56 atoms): 69 s on 8 vCPUs (Intel Xeon)."]}